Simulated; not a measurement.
{"title": "Selective deposition: binding and first reactions of MoOCl₄ [tetrachlorooxomolybdenum] on bare cubic TaN(100), distorted", "notation": "A star marks what is bound to the surface.", "series": [{"series": "Selective deposition: MoOCl₄ [tetrachlorooxomolybdenum] on each surface", "what_changes": "the surface"}, {"series": "Selective deposition: each precursor on bare cubic TaN(100), distorted", "what_changes": "the precursor"}], "method": {"slab": "The slab was cut from the bulk crystal, with 3 atomic layers. The lowest is held at the bulk's places. The best arrangements from annealing with the learned potential PET-MAD-S were at most 0.01 eV lower in DFT. For this record DFT relaxed all but the 32 held atoms of the slab's 96 (Ta₄₈N₄₈), in a periodic cell of 12.41 by 12.41 Å at 90° (1.54 nm²) that is 25 Å high.", "dft": "Plane-wave PAW DFT, with a cutoff of 540 eV (around which the plane waves fade out), a 3×3 mesh of k-points centred on Γ, Gaussian smearing of 0.2 eV and a dipole correction. Each gas is one molecule in a box, at the same cutoff. Structures were converged on r²SCAN+rVV10's own forces, to 0.03 eV/Å unless a doubt says otherwise, by our optimiser, in which a learned potential only chooses the next point. Each energy is then a single point with a search for lower electronic states, magnetic ones included. The values in optB88-vdW, rev-vdW-DF2 and RPBE are such single points on r²SCAN+rVV10's structures, and not those methods' own minima or saddles. RPBE has no dispersion term, so can put a state that dispersion binds, as it does a large adsorbed molecule, far too high.", "search_for_poses": "Poses of the whole molecule were proposed by the learned potential PET-MAD-S 1.6.0 and another learned potential, from 208 starts and by brief heating. DFT relaxed 6 of the lowest. The bound state is the lowest that stayed whole, of those and of the reactions' own starts, and a lower one may exist.", "search_for_reactions": "The sorts of reaction were chosen by rule, from the molecule's groups and the face's sites. Each was searched with the potential PET-MAD (PET-MAD-S 1.6, learned from r²SCAN without spin), with D3(BJ) added, from many docked starts at a few sites of each kind and from the lowest poses, by climbing from half-made bonds and by driving them. It would flatten this face, so its forces on the face's atoms were shifted to vanish at DFT's structure. DFT followed the likeliest paths of the likeliest sorts, going by their tops and by how firmly their products are held. A product is its own path's, where one was joined, and a lower one may lie at another site. A saddle has a negative curvature in DFT, and was followed down on both sides. No barrier was searched for between the gas, the bound state and a path's own start. A lower path, or another reaction altogether, may exist.", "warnings": "The optimiser's points go through the program's interface for dynamics, which can warn of a trajectory's energy whenever the search jumps to an unrelated structure. A real change of electronic state at a given structure shows against its single point, and is then listed as a doubt.", "states": "All of these are r²SCAN+rVV10's, unless a key names another method. An atom's number is its place in the cell, and a bonded neighbour is any atom within about 1.3 times the sum of the covalent radii, which at a saddle can be a mere contact. Energies count from the surface before the step, with any arriving gas far away. An imaginary wavenumber is from DFT's curvature along a direction that the optimiser's model gave, so its size is a lower limit. Atoms' moments are Hirshfeld's. Where a molecule has no bound empty level, its LUMO is a state of its box. A d band's centre is taken from 10 eV below the Fermi level to 5 eV above. The dipole is the whole cell's, and is positive where its positive end is on top. Lists of vibrations hold the other atoms still, and so can give a smaller imaginary one. Positions are those of the molecule and the atoms that hold it, with the vacuum along +z."}, "known_errors": ["This method's transition states missed our check against measurements: r²SCAN+rVV10 put 18 of 19, mostly of small molecules on silicon and metals, lower against the gas than experiments do, and was off by 0.38 eV on average (76% of their mean size, or 3.7 decades in a rate at 250 °C), and rev-vdW-DF2 by 0.30 eV (59%). A second check judged r²SCAN+rVV10's mean errors by pass marks that we fixed beforehand. Its measurements are mostly of small molecules, and its desorptions mostly of weakly bound ones, near 200 K. The 55 free-energy barriers to desorption from metals were 22% off, mostly too high, which passes, but is no better than guessing one value for all (rev-vdW-DF2 was 30% off, mostly too low, and misses). Without Au and Ag r²SCAN+rVV10's error is 32%, which would miss. The 31 on bare oxides and graphite were 18% off, which passes (rev-vdW-DF2 was 29% off, and misses). The 20 prefactors of desorption were 1.5 decades off, mostly too high, which only just passes, but is no better than guessing one value for all. The 16 free-energy barriers to a first reaction on metals were 26% off, mostly too low, which misses (rev-vdW-DF2 was 26% off, mostly too low, and misses). The 14 free-energy barriers to a layer's decomposition on metals were 51% off, mostly too high, which misses, and is no better than guessing one value for all (rev-vdW-DF2 was 50% off, and misses). The worst was four times too high, in a perfect layer that left its fragments no free site, and 3 more layers gave no value. The 10 chances that a precursor reacts at a collision were 4.2 decades off, too high in 8, which misses, and is no better than guessing one value for all (rev-vdW-DF2 was 4.0 decades off, too high in 8, and misses). About half of those references are our estimates from the dose that saturates a face, whereas the calculation is for its best site. The 12 chances that H₂ or CH₄ reacts at a collision with a metal were 1.6 decades off, too high in 12, which passes (rev-vdW-DF2 was 1.0 decades off, too high in 10, and passes). The 43 full layers' densities were 27% off, which misses. On metals the outcome was right for 42 of 43 molecules that react on heating, and 18 of 27 that leave whole, which misses. Another 5 of its slowest cases hadn't ended. No rate was checked for a precursor of Mo, Ru or Hf, on a native oxide, or for any precursor on a layer.", "In r²SCAN+rVV10, 39 bound states moved by 0.02 eV on average (1% of the binding), and by 0.2 eV at most. The tops of 34 fastest reactions moved by 0.11 eV (11% of the barrier): four were lower by 0.1 to 0.5 eV, and three were higher, the worst by 0.8 and 1.2 eV. Once a slower reaction's top fell by 0.5 eV, which made it the fastest. Both searches share their potentials and their rules for sites, so they can miss the same path.", "Outside the rates, energies are electronic ones, extrapolated to no smearing, with no zero-point, thermal or entropy terms and no spin–orbit coupling. They hold for this slab and coverage, and the slab's size wasn't varied for this case.", "The face is one ideal slab, without steps, defects or impurities other than any that its description names, and it carries one such molecule in each cell.", "These are calculated steps on ideal slabs, and no forecast of whether or where a film grows, even where the methods agree. A rule that we built on such steps called 22 of 50 published cases of selective deposition rightly (44%), where always saying “no selectivity” gets 25.", "The TaN(100) slab isn't in its lowest form. The values here count from the slab as it was prepared, unless they say otherwise. We didn't test whether a state has taken a lower form.", "Our TaN(100) has only three planes, which may be too few. "], "binding": {"value": {"quantity": "adsorption energy, which is negative where it binds. With its sign turned it's the barrier to desorption, if none lies in the way of adsorption", "eV": {"r²SCAN+rVV10": -7.72, "optB88-vdW": -6.91, "rev-vdW-DF2": -6.73, "RPBE": -4.83}, "agreement": "The slab's 3 methods with dispersion agree on the sign, and span 0.99 eV, or 13% of r²SCAN+rVV10's value. RPBE, without dispersion, has the same sign as r²SCAN+rVV10."}, "relaxed_poses_above_the_lowest_in_r²SCAN+rVV10_eV": "0.00 (it reacted), 0.00 (it reacted), 0.06, 0.23, 0.94, 0.95. These are the relaxations' own energies, before any search for a lower magnetic state.", "held_by": "1 bond between its O and the face's Ta, 3 bonds between its Cl and the face's Ta and 1 bond between its Mo and the face's N", "shortest_distances_Å": {"its O to the face's Ta": 1.85, "its Cl to the face's Ta": 2.4, "its Mo to the face's N": 2.23}, "its_most_stretched_bond": "Mo–O, by 22%", "states": {"the surface alone": {"bonded_neighbours_Å": {"Ta69": "N53 2.12, N81 2.15, N84 2.19, N85 2.20, N88 2.38"}, "bader_charges_e": {"Ta69": 1.82}, "moments_muB": {"cell": 0.12, "Ta69": -0.02}, "work_function_eV": 3.34, "d_band_centres_from_the_fermi_level_eV": {"Ta69": -0.02}, "dipole_e_Å": 0.33}, "the free molecule": {"bonded_neighbours_Å": {"Mo97": "O98 1.65, Cl102 2.29, Cl99 2.29, Cl101 2.29, Cl100 2.29", "O98": "Mo97 1.65"}, "bader_charges_e": {"Mo97": 2.39, "O98": -0.65}, "homo_lumo_gap_eV": {"r²SCAN+rVV10": 1.66}}, "the bound molecule": {"bonded_neighbours_Å": {"Ta69": "O98 1.85, N85 2.21, N84 2.23, N81 2.23, N88 2.34, N53 2.50", "Mo97": "O98 2.01, N81 2.23, Cl102 2.38, Cl100 2.42, Cl101 2.52, Cl99 2.57", "O98": "Ta69 1.85, Mo97 2.01"}, "bader_charges_e": {"Ta69": 2.2, "Mo97": 1.45, "O98": -1.01, "sum over the atoms from the gas": -1.95}, "moments_muB": {"cell": 0.69, "Ta69": -0.06, "Mo97": 0.33, "O98": 0.03}, "work_function_eV": 5.01, "dipole_e_Å": -1.18}}, "vibrations": {"method": "r²SCAN+rVV10, harmonic, with imaginary wavenumbers written as negative", "moving_atoms": "Cl4MoNO", "zero_point_energy_less_the_reactants_eV": 0.05, "wavenumbers_per_cm": [746, 560, 486, 464, 427, 350, 320, 294, 282, 263, 246, 232, 218, 189, 168, 159, 141, 117, 108, 85, 80]}, "positions_Å": "N53 7.76 4.51 8.18; Ta65 4.57 4.54 10.24; Ta66 4.65 7.90 10.28; Ta69 7.75 4.76 10.67; Ta70 7.74 7.68 10.49; N81 6.09 6.21 10.30; N84 6.26 3.13 10.40; N85 9.38 6.20 10.27; N88 9.34 3.08 10.36; Mo97 6.59 6.18 12.47; O98 7.98 4.73 12.50; Cl99 4.71 7.92 12.75; Cl100 8.28 7.88 12.82; Cl101 4.68 4.55 12.69; Cl102 6.59 6.02 14.85"}, "notes_on_the_binding": ["In optB88-vdW the atoms' moments differ much from r²SCAN+rVV10's in the surface alone and the bound molecule.", "In rev-vdW-DF2 the atoms' moments differ much from r²SCAN+rVV10's in the surface alone and the bound molecule.", "In RPBE the atoms' moments differ much from r²SCAN+rVV10's in the surface alone and the bound molecule."], "reactions": [{"sort": "scission of its Mo–Cl bond", "equation": "MoOCl₄ → MoOCl₃* + Cl*", "reacting_bonds": {"where_the_path's_search_began": "with the molecule's Mo brought to an N atom bonded to five Ta, and its Cl to a Ta atom bonded to five N", "bonds_to_break": ["Mo97–Cl100"], "pairs_that_the_search_drew_together": ["Mo97–N90", "Cl100–Ta75"]}, "outcome": "One saddle was found on the path. The product has a lower form, which a learned potential found and DFT relaxed, and the way to it wasn't calculated. The reaction energy is that form's.", "values": [{"quantity": "barrier, from the bound molecule to the highest saddle", "eV": {"r²SCAN+rVV10": 0.42, "optB88-vdW": 0.37, "rev-vdW-DF2": 0.43, "RPBE": 0.46}, "agreement": "The slab's 3 methods with dispersion span 0.06 eV, or 14% of r²SCAN+rVV10's value."}, {"quantity": "energy of the highest saddle, from the reactants apart", "eV": {"r²SCAN+rVV10": -7.3, "optB88-vdW": -6.54, "rev-vdW-DF2": -6.31, "RPBE": -4.37}, "agreement": "The slab's 3 methods with dispersion agree on the sign, and span 0.99 eV, or 14% of r²SCAN+rVV10's value. RPBE, without dispersion, has the same sign as r²SCAN+rVV10."}, {"quantity": "largest rise to a saddle on the path itself", "eV": {"r²SCAN+rVV10": 0.54, "optB88-vdW": 0.44, "rev-vdW-DF2": 0.48, "RPBE": 0.49}, "agreement": "The slab's 3 methods with dispersion span 0.10 eV, or 19% of r²SCAN+rVV10's value."}, {"quantity": "reaction energy with all the products on the surface, from the reactants apart", "eV": {"r²SCAN+rVV10": -8.28, "optB88-vdW": -7.4, "rev-vdW-DF2": -7.23, "RPBE": -5.11}, "agreement": "The slab's 3 methods with dispersion agree on the sign, and span 1.05 eV, or 13% of r²SCAN+rVV10's value. RPBE, without dispersion, has the same sign as r²SCAN+rVV10."}], "notes": ["In optB88-vdW the atoms' moments differ much from r²SCAN+rVV10's in the surface before the step, the path's start, the saddle, the path's end and the settled product.", "In rev-vdW-DF2 the atoms' moments differ much from r²SCAN+rVV10's in the surface before the step, the path's start, the saddle, the path's end and the settled product.", "In RPBE the atoms' moments differ much from r²SCAN+rVV10's in the surface before the step, the path's start, the saddle, the path's end and the settled product."], "states": [{"state": "the path's start", "is": "a minimum", "energy_eV": -7.83, "lengths_Å": {"Mo97–Cl100": 2.48, "Mo97–N90": 2.2, "Cl100–Ta75": 2.41}, "bonded_neighbours_Å": {"Ta75": "N90 2.20, N86 2.22, N91 2.23, N87 2.33, N59 2.34, Cl100 2.41", "N90": "Ta78 2.17, Ta75 2.20, Ta47 2.23, Ta74 2.24, Ta79 2.25, Mo97 2.20", "Mo97": "O98 2.13, N90 2.20, Cl101 2.38, Cl99 2.43, Cl100 2.48, Cl102 2.53", "Cl100": "Ta75 2.41, Mo97 2.48"}, "bader_charges_e": {"Ta75": 2.01, "N90": -1.79, "Mo97": 1.41, "Cl100": -0.58, "sum over the atoms from the gas": -1.99}, "moments_muB": {"cell": 1.01, "Ta75": -0.09, "N90": 0.0, "Mo97": 0.66, "Cl100": 0.03}, "work_function_eV": 4.88, "dipole_e_Å": -1.03, "other_bonds_since_the_reactants": "Ta74–Cl99, Ta78–O98 and Ta79–Cl102 formed"}, {"state": "the saddle", "is": "a saddle", "energy_eV": -7.3, "lengths_Å": {"Mo97–Cl100": 3.25, "Mo97–N90": 2.2, "Cl100–Ta75": 2.52}, "imaginary_wavenumber_per_cm": 54, "bonded_neighbours_Å": {"Ta75": "N90 2.19, N86 2.21, N91 2.29, N87 2.33, N59 2.41, Cl100 2.52", "N90": "Ta75 2.19, Ta78 2.20, Ta47 2.24, Ta74 2.25, Ta79 2.26, Mo97 2.20", "Mo97": "O98 2.07, N90 2.20, Cl101 2.32, Cl99 2.42, Cl102 2.55", "Cl100": "Ta75 2.52, Ta71 2.79"}, "bader_charges_e": {"Ta75": 1.94, "N90": -1.78, "Mo97": 1.33, "Cl100": -0.64, "sum over the atoms from the gas": -2.11}, "moments_muB": {"cell": 0.72, "Ta75": -0.07, "N90": 0.0, "Mo97": 0.48, "Cl100": 0.0}, "work_function_eV": 4.66, "dipole_e_Å": -0.84, "other_bonds_since_the_reactants": "Ta71–Cl100, Ta74–Cl99, Ta78–O98 and Ta79–Cl102 formed"}, {"state": "the path's end", "is": "a minimum", "energy_eV": -7.31, "lengths_Å": {"Mo97–Cl100": 3.52, "Mo97–N90": 2.18, "Cl100–Ta75": 2.65}, "bonded_neighbours_Å": {"Ta75": "N86 2.18, N90 2.21, N87 2.30, N91 2.33, N59 2.43, Cl100 2.65", "N90": "Mo97 2.18, Ta75 2.21, Ta78 2.22, Ta47 2.24, Ta74 2.25, Ta79 2.26", "Mo97": "O98 2.06, N90 2.18, Cl101 2.31, Cl99 2.42, Cl102 2.55", "Cl100": "Ta71 2.58, Ta75 2.65"}, "bader_charges_e": {"Ta75": 1.9, "N90": -1.78, "Mo97": 1.33, "Cl100": -0.64, "sum over the atoms from the gas": -2.12}, "moments_muB": {"cell": -0.46, "Ta75": -0.1, "N90": 0.0, "Mo97": 0.51, "Cl100": 0.0}, "work_function_eV": 4.57, "dipole_e_Å": -0.78, "other_bonds_since_the_reactants": "Ta71–Cl100, Ta74–Cl99, Ta78–O98 and Ta79–Cl102 formed"}, {"state": "the settled product", "bonded_neighbours_Å": {"Ta75": "N91 2.22, N90 2.24, N86 2.26, N87 2.28, N59 2.31, Cl101 2.45", "N90": "Mo97 2.06, Ta47 2.22, Ta78 2.22, Ta75 2.24, Ta74 2.25, Ta79 2.26", "Mo97": "N90 2.06, O98 2.09, Cl99 2.40, Cl101 2.40, Cl102 2.54", "Cl100": "Ta71 2.39"}, "bader_charges_e": {"Ta75": 2.01, "N90": -1.75, "Mo97": 1.26, "Cl100": -0.65}, "moments_muB": {"cell": 1.39, "Ta75": -0.06, "N90": 0.0, "Mo97": 0.39, "Cl100": 0.0}, "work_function_eV": 4.16, "dipole_e_Å": -0.44}], "vibrations_at_its_top": {"method": "r²SCAN+rVV10, harmonic, with imaginary wavenumbers written as negative", "moving_atoms": "Cl4MoNO", "zero_point_energy_less_the_reactants_eV": 0.03, "wavenumbers_per_cm": [715, 565, 503, 461, 414, 375, 320, 288, 263, 260, 256, 222, 188, 171, 163, 148, 121, 102, 95, 85, -34]}, "positions_Å": {"the saddle": "Ta47 12.20 9.29 8.09; N59 10.85 11.02 8.19; Ta71 7.68 10.94 10.30; Ta74 10.86 7.82 10.47; Ta75 10.78 10.72 10.58; Ta78 13.97 7.76 10.58; Ta79 13.99 11.04 10.25; N86 9.18 9.23 10.24; N87 9.31 12.48 10.25; N90 12.48 9.36 10.31; N91 12.32 12.41 10.47; Mo97 12.05 9.22 12.46; O98 13.69 7.96 12.36; Cl99 10.42 7.46 12.81; Cl100 9.27 10.88 12.59; Cl101 11.76 9.64 14.73; Cl102 13.90 10.96 12.70", "the settled product": "Ta47 12.18 9.28 8.06; N59 10.83 11.02 8.19; Ta71 7.61 10.92 10.39; Ta74 10.84 7.84 10.43; Ta75 10.86 10.79 10.49; Ta78 14.03 7.71 10.56; Ta79 14.01 11.02 10.23; N86 9.17 9.30 10.34; N87 9.28 12.42 10.33; N90 12.53 9.31 10.25; N91 12.35 12.44 10.49; Mo97 12.17 9.27 12.28; O98 13.73 7.88 12.35; Cl99 10.52 7.62 12.86; Cl100 7.43 10.93 12.77; Cl101 10.64 11.02 12.92; Cl102 14.04 10.92 12.72"}}, {"sort": "scission of its Mo–O bond", "equation": "MoOCl₄ → MoCl₄* + O*", "reacting_bonds": {"where_the_product's_search_began": "with the molecule's Mo brought to an N atom bonded to five Ta, and its O to a Ta atom bonded to five N", "bonds_to_break": ["Mo97–O98"], "pairs_that_the_search_drew_together": ["Mo97–N89", "O98–Ta74"]}, "outcome": "No path for this step was found, so the barrier is unknown. The search ended thus: “The search hadn't ended after 274 DFT calculations.” The product is the lowest that a separate search with the potential found, relaxed by DFT. The product has a lower form, which a learned potential found and DFT relaxed, and the way to it wasn't calculated. The reaction energy is that form's.", "values": [{"quantity": "reaction energy with all the products on the surface, from the reactants apart", "eV": {"r²SCAN+rVV10": -7.95, "optB88-vdW": -6.92, "rev-vdW-DF2": -6.48, "RPBE": -4.61}, "agreement": "The slab's 3 methods with dispersion agree on the sign, and span 1.47 eV, or 18% of r²SCAN+rVV10's value. RPBE, without dispersion, has the same sign as r²SCAN+rVV10."}], "notes": ["In optB88-vdW the atoms' moments differ much from r²SCAN+rVV10's in the surface before the step, the surface after the step and the settled product.", "In rev-vdW-DF2 the atoms' moments differ much from r²SCAN+rVV10's in the surface before the step, the surface after the step and the settled product.", "In RPBE the atoms' moments differ much from r²SCAN+rVV10's in the surface before the step, the surface after the step and the settled product."], "states": [{"state": "the settled product", "bonded_neighbours_Å": {"Ta74": "O98 1.98, N86 1.99, N85 2.07, N89 2.14, Cl100 2.46", "N89": "Mo97 2.09, Ta74 2.14, Ta73 2.20, Ta46 2.22, Ta78 2.27", "Mo97": "N89 2.09, Cl101 2.42, Cl102 2.43, Cl99 2.49, Cl100 2.59", "O98": "Ta70 1.92, Ta74 1.98"}, "bader_charges_e": {"Ta74": 2.45, "N89": -1.55, "Mo97": 1.0, "O98": -1.17}, "moments_muB": {"cell": 0.03, "Ta74": 0.01, "N89": 0.01, "Mo97": 0.3, "O98": 0.0}, "work_function_eV": 4.04, "dipole_e_Å": -0.39}]}], "rates": {"about": "Rates are by transition-state theory, from each named method's energies on r²SCAN+rVV10's structures, with a value for each temperature. The spread is the range of the methods' logarithms. rev-vdW-DF2 and optB88-vdW are close kin, so their agreement shows little. Gases are ideal, with their translation, rigid rotation, symmetry number and spin. Calculated vibrations are r²SCAN+rVV10's harmonic ones, of the whole molecule and of the surface's light atoms that it engages. A small imaginary one counts as real, and any under 50 cm⁻¹ is raised to that. Every site is taken to cover 0.2 nm², to match the calculated one, to ignore its neighbours and to trap each molecule that strikes it while it's empty. Desorption follows from that by detailed balance. “At once” marks a constant over kT/h, about 10¹³ s⁻¹, where this theory fails and no spread is given. A reaction's rate is how fast an unreacted site is converted for good, if that were its only reaction. A product can fall back until its by-product leaves, or until a further step uses it up, which is assumed to take a second. Only the time that a site spends unreacted is counted, so a rate can exceed that step's. The rate includes the wait for a molecule, so it can't exceed the collisions, and methods that all reach that limit may still differ on the barrier. Tunnelling, other conformers and a weakly bound molecule's free gliding are left out, so the spread isn't the whole error. These are single steps on an ideal face, and not rates of growth.", "celsius": [150, 250, 350, 450], "gas_pressure_Pa": 10, "log10_collisions_with_a_site_per_second": [4.2, 4.2, 4.1, 4.1], "the_whole_molecule": {"vibrations": "calculated", "entropy_of_adsorption_J_per_mol_K_at_250_C_and_1_bar": -219, "desorption": {"log10_prefactor_per_second_at_250_C": 19.4, "arrhenius_activation_energy_eV_at_250_C": {"r²SCAN+rVV10": 7.61, "rev-vdW-DF2": 6.63, "optB88-vdW": 6.8}, "log10_rate_constant_per_second": {"r²SCAN+rVV10": [-71.3, -53.9, -42.2, -33.7], "rev-vdW-DF2": [-59.6, -44.5, -34.3, -26.9], "optB88-vdW": [-61.7, -46.2, -35.7, -28.1], "spread": [11.7, 9.4, 7.9, 6.8]}}, "log10_share_of_sites_taken_if_it_did_not_react": {"r²SCAN+rVV10": [0.0, 0.0, 0.0, 0.0], "rev-vdW-DF2": [0.0, 0.0, 0.0, 0.0], "optB88-vdW": [0.0, 0.0, 0.0, 0.0], "spread": [0.0, 0.0, 0.0, 0.0]}}, "reactions": [{"equation": "MoOCl₄ → MoOCl₃* + Cl*", "vibrations": "calculated", "over_its_transition_state_from_the_bound_molecule": {"log10_prefactor_per_second_at_250_C": 12.7, "arrhenius_activation_energy_eV_at_250_C": {"r²SCAN+rVV10": 0.42, "rev-vdW-DF2": 0.43, "optB88-vdW": 0.37}, "log10_rate_constant_per_second": {"r²SCAN+rVV10": [7.8, 8.7, 9.4, 9.8], "rev-vdW-DF2": [7.7, 8.6, 9.3, 9.8], "optB88-vdW": [8.3, 9.2, 9.8, 10.2], "spread": [0.6, 0.6, 0.5, 0.4]}}, "log10_reverse_rate_constant_per_second": {"r²SCAN+rVV10": [1.0, 3.3, 4.8, 5.9], "rev-vdW-DF2": [1.7, 3.8, 5.2, 6.3], "optB88-vdW": [2.4, 4.4, 5.7, 6.7], "spread": [1.4, 1.1, 0.9, 0.8]}, "log10_chance_that_a_colliding_molecule_reacts_before_it_leaves": {"r²SCAN+rVV10": [0.0, 0.0, 0.0, 0.0], "rev-vdW-DF2": [0.0, 0.0, 0.0, 0.0], "optB88-vdW": [0.0, 0.0, 0.0, 0.0], "spread": [0.0, 0.0, 0.0, 0.0]}, "log10_rate_per_site_per_second_if_it_were_the_only_reaction": {"r²SCAN+rVV10": [4.2, 4.1, 4.0, 3.7], "rev-vdW-DF2": [4.2, 4.1, 3.8, 3.4], "optB88-vdW": [4.2, 4.1, 3.8, 3.4], "spread": [0.0, 0.0, 0.2, 0.3]}}, {"equation": "MoOCl₄ → MoCl₄* + O*", "note": "No path was found, so it has no rate."}]}, "run_times": ["placing of the adsorbate's starts, by geometry alone: 3 s on 4 vCPUs (Intel Xeon).", "relaxations with a learned potential, and not DFT, 2 runs (102 atoms): 2 to 28 s each on one shared H100.", "anneals by molecular dynamics, and relaxations with a learned potential, and not DFT, 4 runs (102 atoms): 46 to 72 s each on one shared H100.", "search for poses with the learned potential PET-MAD-S 1.6.0 and D3 (102 atoms): 694 s on 16 vCPUs (AMD EPYC).", "r²SCAN+rVV10 relaxation, with the learned potential PET-MAD choosing the steps, 11 runs (96 to 102 atoms): 603 to 7,083 s each on 16 vCPUs (AMD EPYC, Intel Xeon).", "r²SCAN+rVV10 single point, with a search for lower electronic states, 14 runs (96 to 102 atoms): 2,309 to 17,132 s each on 32 vCPUs (AMD EPYC, Intel Xeon).", "r²SCAN+rVV10 relaxation of a molecule in the DFT code, with the learned potential PET-MAD choosing the steps (6 atoms): 19 s on 8 vCPUs (AMD EPYC).", "r²SCAN+rVV10 single point of a molecule in the DFT code, with a search for lower electronic states (6 atoms): 23 s on 8 vCPUs (AMD EPYC).", "search for the step's paths with the learned potential PET-MAD and D3(BJ), 2 runs (102 atoms): 1,528 to 3,300 s each on 32 vCPUs (AMD EPYC, Intel Xeon).", "r²SCAN+rVV10 search for saddles and their ends in the DFT code, with the learned potential PET-MAD choosing the steps, 3 runs (102 atoms): 4,946 to 54,137 s each on 32 vCPUs (AMD EPYC, Intel Xeon).", "rev-vdW-DF2 single point, with a search for lower electronic states, 10 runs (96 to 102 atoms): 348 to 1,117 s each on 32 vCPUs (AMD EPYC, Intel Xeon).", "optB88-vdW single point, with a search for lower electronic states, 10 runs (96 to 102 atoms): 531 to 1,251 s each on 32 vCPUs (AMD EPYC, Intel Xeon).", "RPBE single point, with a search for lower electronic states, 10 runs (96 to 102 atoms): 517 to 3,067 s each on 32 vCPUs (AMD EPYC, Intel Xeon).", "rev-vdW-DF2 single point of a molecule in the DFT code, with a search for lower electronic states (6 atoms): 56 s on 8 vCPUs (Intel Xeon).", "optB88-vdW single point of a molecule in the DFT code, with a search for lower electronic states (6 atoms): 19 s on 8 vCPUs (AMD EPYC).", "RPBE single point of a molecule in the DFT code, with a search for lower electronic states (6 atoms): 34 s on 8 vCPUs (Intel Xeon).", "rev-vdW-DF2 single points on 3 structures in the DFT code, with a search for lower electronic states (102 atoms): 3,187 s on 32 vCPUs (Intel Xeon).", "optB88-vdW single points on 3 structures in the DFT code, with a search for lower electronic states (102 atoms): 1,266 s on 32 vCPUs (AMD EPYC).", "RPBE single points on 3 structures in the DFT code, with a search for lower electronic states (102 atoms): 4,818 s on 32 vCPUs (Intel Xeon).", "search for the lowest product with the learned potential PET-MAD and D3(BJ) (102 atoms): 722 s on 16 vCPUs (AMD EPYC).", "r²SCAN+rVV10 search near a path's top in the DFT code, with the learned potential PET-MAD choosing the steps, 2 runs (102 atoms): 2,041 to 5,638 s each on 16 vCPUs (AMD EPYC, Intel Xeon).", "r²SCAN+rVV10 force constants by finite differences in the DFT code, 15 runs (96 to 102 atoms): 605 to 3,569 s each on 16 vCPUs (AMD EPYC, Intel Xeon).", "r²SCAN+rVV10 force constants by finite differences in the DFT code (6 atoms): 155 s on 8 vCPUs (AMD EPYC)."]}